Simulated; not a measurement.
{"step": "Ti(N(CH3)2)3(Cp)* + H* → Ti(N(CH3)2)3* + CpH*", "abbreviations": {"CpH": "cyclopentadiene, C5H6", "Cp": "cyclopentadienyl, C5H5"}, "face": "C54-TiSi₂(131)", "about": "Part of a network of reactions for the thermal atomic layer deposition of TiSi2 on itself. The slab was cut from the crystal at rev-vdW-DF2's lattice (a = 4.805, b = 8.267, c = 8.541 Å), and is 7.5 Å thick, with its lowest 50% of atoms held and Si and Ti outermost. In rev-vdW-DF2 its surface energy is 10% above that of the lowest face that was tried, (111), at chemical potentials midway between those of the film's equilibria with its two neighbouring solids. In rev-vdW-DF2's tests of this slab with Cl, CO and an adatom, a finer k-mesh than the energies' moved an energy of adsorption by up to 0.01 eV (0.8%), a wider cell (where the site was the same) by 0.008 eV (0.5%), and more held layers by 0.01 eV (0.7%), where the percentages are of those energies' mean size. By rev-vdW-DF2's static energies this ending would take up more Si even at the film's Si-poor limit, so a lone fragment here binds to a face that would probably be partly covered. The film is taken to be this form of the crystal, though it may grow in another, or be amorphous.", "method": "Plane-wave PAW DFT in our DFT code. rev-vdW-DF2 made the structures and vibrations, from starts that learned potentials proposed, and r²SCAN+rVV10, optB88-vdW and RPBE are single points on those structures. optB88-vdW is close kin to rev-vdW-DF2, so their agreement shows little, and RPBE has no dispersion, so it binds large fragments too weakly. A star marks what is adsorbed. Each fragment is alone in its cell on a clean face, where a film that grows is crowded and rough. Energies are electronic, with no zero-point energy unless they say so. The slab is Ti40Si80, with its lowest 60 atoms held, in a cell of 1.84 nm² by 27.5 Å, with a dipole correction. Its k-mesh is 2×2 shifted for structures and 3×3 for energies, which are extrapolated from a Gaussian smearing of 0.2 eV. Each energy had a search for lower electronic states. rev-vdW-DF2's also tested for a magnet, and the other methods have spin only where it found one. Wavenumbers are with the slab held still, so by the reduced mass the stretch of a bond to one of its atoms is too low, by up to about half where that atom is much the lighter. Reactants and products are each at their lowest found, and apart, from runs that aren't among those timed here. For a metal complex that any cycle doses, a whole silane, H2, O2, O3 and N2O, that is only among the forms in which it lands from the gas. Atoms count as bonded within 1.22 times the sum of their covalent radii plus 0.1 Å, and hollows of different stacking aren't told apart.", "search": "The learned potential PET-MAD began 64 scans, and refined the lowest. Another learned potential climbed from 32 copies of the lowest tops. DFT tried 2 of the lowest paths, and a lower one may exist. Moves between sites and conformers are taken to be faster than the step. One calculator jumped between all these structures, which is the likely cause of any warning on its trajectory's energy.", "known_errors": ["Against 15 barriers of small molecules on Ru, Rh, Ir and NiAl, derived from measurements (three are those of functionals that match molecular beams, one of them RPBE), the mean absolute error was 0.41 eV (46% of the mean size) in rev-vdW-DF2, 0.50 (55%) in r²SCAN+rVV10, 0.35 (39%) in optB88-vdW and 0.16 (18%) in RPBE. On average rev-vdW-DF2 put the 7 from the gas 0.56 eV (77%) too low, the 5 splittings on the surface 0.29 eV (31%) too low and the 3 recombinations 0.28 eV (22%) too high. In rev-vdW-DF2, 29 differences between them of over 0.2 eV (0.87 on average) were 58% off, and 86% had the right sign. So rev-vdW-DF2 missed our pass mark (0.2 eV and 25%, with differences under 50% off and 85% right in sign). RPBE met it. Trends between faces are barely tested. No measured case had a halogen, a precursor or a large ligand, or was on Mo or a silicide.", "In all 26 whole reactions that were checked against tabulated enthalpies (of metal halides, carbonyls and RuO₄), all four methods put the way from the gaseous precursor to the film too far uphill, by a mean 1.6 to 1.9 eV a molecule (47% to 57% of the mean size). Their spread doesn't show this error, and how it's shared among the steps is unknown.", "A random 162 steps were searched again on PET-MAD alone, about three times as hard and from another seed. In rev-vdW-DF2 its top was over 0.1 eV lower (about 14% of a typical barrier) in 24, and that much higher in 11. Only 10 of the lower ones were converged saddles that lead to the products, and those were at most 0.5 eV lower.", "As a test of the program alone, VASP made r²SCAN+rVV10 single points on the same structures for 1099 steps of smaller fragments without spin. Its barriers differed from our DFT code's by a mean 0.004 eV (0.6% of their mean size), and by at most 0.03."], "outcome": "On the lowest proposed path DFT couldn't converge this step's saddle, so the barrier is only an estimate, which may be too high or too low. The top is no stationary point: DFT relaxed it with its reacting coordinates held where PET-MAD's path was highest, and with springs on any other bond within the adsorbate that was about to part. ", "reaction_energy_eV": {"rev-vdW-DF2": -1.91, "r²SCAN+rVV10": -2.06, "optB88-vdW": -1.84, "RPBE": -1.76, "range": "0.30 eV, 16% of their mean size (0.22 eV without RPBE)", "signs": "agree"}, "in_rev-vdW-DF2": {"apart": {"Ti(N(CH3)2)3(Cp)*": "Ti to 1 Si and 1 Ti; N to 1 Ti; C to 1 Ti (×5)", "H*": "H to 2 Ti", "Ti(N(CH3)2)3*": "Ti to 3 Si and 2 Ti; C to 1 Ti; H to 1 Ti; N to 1 Ti (×2)", "CpH*": "C to 1 Ti (×3); C to 1 Si and 1 Ti"}, "at_the_top": {"bonds_to_the_slab_Å": {"Ti1–Si(s)": [2.97], "Ti1–Ti(s)": [3.27], "N15–Ti(s)": [2.19], "C29–Ti(s)": [2.39], "C31–Ti(s)": [2.35], "C33–Ti(s)": [2.36], "C35–Ti(s)": [2.39], "C37–Ti(s)": [2.4], "H39–Ti(s)": [1.86, 1.88], "H39–Si(s)": [1.88]}, "own_bonds_Å": {"Ti1–N6": 1.95, "C2–N6": 1.46, "N6–C7": 1.46, "Ti1–N15": 2.07, "C11–N15": 1.48, "N15–C16": 1.48, "Ti1–N24": 1.89, "C20–N24": 1.46, "N24–C25": 1.45, "C29–C31": 1.42, "Ti1–C33": 2.56, "C31–C33": 1.43, "Ti1–H34": 2.06, "C33–C35": 1.44, "C29–C37": 1.43, "C35–C37": 1.42}, "bader_charge_e": -0.79, "bader_charges_e": {"Ti1": 1.79, "C2": 0.34, "N6": -1.08, "C7": 0.34, "C11": 0.29, "N15": -1.19, "C16": 0.27, "C20": 0.3, "N24": -1.1, "C25": 0.34, "C29": -0.13, "C31": -0.14, "C33": -0.29, "C35": -0.15, "C37": -0.13}, "work_function_eV": {"clean": 4.37, "with_it": 3.53}, "d_band_centre_of_the_bonded_atoms_when_clean_eV": 1.04, "largest_move_of_a_slab_atom_Å": 0.63, "wavenumbers_cm-1": "21i 46 49 62 71 89 100 110 119 123 131 137 145 155 181 185 193 213 217 232 239 246 262 279 296 309 317 335 340 351 356 370 432 482 547 563 565 595 619 767 776 783 796 819 860 867 877 908 918 941 964 1009 1026 1028 1036 1038 1045 1046 1054 1056 1080 1093 1102 1108 1111 1119 1137 1191 1215 1217 1233 1316 1348 1371 1378 1380 1392 1397 1397 1400 1403 1405 1413 1413 1418 1419 1423 1428 1432 1439 1439 1445 1450 1452 2592 2851 2856 2859 2861 2872 2890 2898 2899 2907 2908 2914 2942 2946 2997 2998 3021 3042 3062 3110 3122 3135 3145", "structure_Å": "Ti1 0.00 0.00 2.85; C2 0.18 0.17 5.86; H3 0.55 1.11 6.33; H4 -0.46 -0.33 6.61; H5 1.03 -0.48 5.64; N6 -0.59 0.45 4.65; C7 -1.76 1.24 5.01; H8 -1.46 2.24 5.37; H9 -2.44 1.38 4.16; H10 -2.33 0.75 5.83; C11 -2.80 -1.02 2.90; H12 -3.17 -0.03 2.58; H13 -2.74 -1.05 4.00; H14 -3.55 -1.76 2.58; N15 -1.49 -1.32 2.29; C16 -1.07 -2.65 2.78; H17 -1.83 -3.42 2.50; H18 -0.97 -2.66 3.88; H19 -0.12 -2.96 2.32; C20 2.55 0.53 3.64; H21 1.93 1.44 3.73; H22 3.03 0.37 4.63; H23 3.33 0.72 2.88; N24 1.73 -0.62 3.26; C25 2.50 -1.84 3.14; H26 1.88 -2.67 2.79; H27 2.94 -2.12 4.12; H28 3.33 -1.70 2.42; C29 -0.17 4.60 2.38; H30 0.41 5.52 2.47; C31 0.36 3.30 2.24; H32 1.42 3.06 2.22; C33 -0.72 2.36 2.20; H34 -0.74 1.43 1.57; C35 -1.94 3.13 2.30; H36 -2.95 2.72 2.38; C37 -1.60 4.50 2.40; H38 -2.29 5.33 2.52; H39 1.03 3.50 0.16; Ti(s) -1.40 -1.09 0.11; Si(s) 1.16 -0.23 0.13; Ti(s) -0.84 3.71 0.26; Ti(s) 2.00 2.11 -0.63; Si(s) 2.63 4.46 0.15"}}, "notes": ["Ti(N(CH3)2)3(Cp)* is taken as it lands from the gas, with no full bond from its Ti to the slab. A form with one may be much lower, and may be the one in which it lands on another face.", "Whatever has over nine atoms other than H is in a wider cell than the rest. Each energy is taken against its own cell's clean slab."], "doubts": ["Some of these results are doubtful; see the notes after them."], "notes_on_the_results": {"doubts": ["Ti(N(CH3)2)3(Cp)* has a ring that lies on the slab, and holds its Ti by only one carbon, so it's well on the way to splitting."]}, "run_times": ["a search for a fragment's poses with the learned potential PET-MAD (158 atoms): 2,638 s on 16 vCPUs (Intel Xeon).", "a search for a step's saddles with the learned potential PET-MAD (159 atoms): 7,629 s on 16 vCPUs (AMD EPYC).", "rev-vdW-DF2 search for a saddle and its ends in our DFT code, with the learned potential PET-MAD choosing the steps (159 atoms): 16,948 s on 16 vCPUs (AMD EPYC).", "rev-vdW-DF2 relaxation of a slab in our DFT code (120 atoms): 102 s on 16 vCPUs (AMD EPYC).", "rev-vdW-DF2 single point on a slab in our DFT code, with a search for lower electronic states, 3 runs (120 to 159 atoms): 76 to 766 s each on 16 vCPUs (AMD EPYC, Intel Xeon).", "r²SCAN+rVV10 single point on a slab in our DFT code, with a search for lower electronic states, 2 runs (120 to 159 atoms): 217 to 651 s each on 16 vCPUs (AMD EPYC, Intel Xeon).", "optB88-vdW single point on a slab in our DFT code, with a search for lower electronic states, 2 runs (120 to 159 atoms): 125 to 198 s each on 16 vCPUs (AMD EPYC, Intel Xeon).", "RPBE single point on a slab in our DFT code, with a search for lower electronic states, 2 runs (120 to 159 atoms): 221 to 245 s each on 16 vCPUs (Intel Xeon).", "searches for saddles and their ends with a learned potential, and not DFT (159 atoms): 25 s on one shared H100.", "rev-vdW-DF2 force constants of an adsorbate by finite differences in our DFT code, 7 runs (159 atoms): 851 to 3,520 s each on 16 vCPUs (AMD EPYC, Intel Xeon)."]}